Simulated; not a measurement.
{"material": "amorphous Hf₅₇Ti₂₃Y₂₀ oxide", "family": "amorphous high-κ oxides", "design": {"base": "Hf", "second": "Ti", "second_percent": 23, "third": "Y", "third_percent": 20, "fourth": null, "fourth_percent": 0, "nitrogen": 0}, "nominal_atomic_percent": {"Hf": 19.66, "O": 65.52, "Ti": 7.93, "Y": 6.9}, "method": "One cell of this glass, which learned potentials quenched from the melt and DFT then relaxed. One cell's values scatter about the glass's. Springs kept the hot anions from pairing. So fast a quench leaves more disorder than a real glass has, and the composition may really crystallise or unmix. VASP then calculated the cells in r²SCAN+rVV10 at one k-point, without spin. A cell counts as relaxed if no force is over 0.15 eV/Å. A learned potential proposes how the ions follow a strain or a field, and directions in which it slides are pinned. That can leave one cell's modulus a fifth too high. The moduli are Voigt's averages, an upper bound. Neighbours are counted within 1.32 times the cation's usual distance to its three nearest anions, and their means are over the cations. The mean bond length averages each kind of bond's median. The formation energy is from the elements' crystals and molecules, whose runs had their own cutoff and k-meshes, with no correction. The electrons' responses are plain r²SCAN's. The spectrum is of independent electrons on a finer mesh, with the empty bands raised by HSE06's shift. Tauc's line is fitted where α is 30,000 to 200,000 per cm, and no gap is given where it ends well below the cells' lowest transitions. The index is at 633 nm, from ε∞ in a finite field, with that spectrum's dispersion.", "check_against_measurements": {"summary": "Against measurements on dense films and bulk glasses of oxides and oxynitrides, this method's mean error, and its root-mean-square error in a change, were: density 1% low and 5% (45 cases); Young's modulus 18% low and 21% (29 cases); index 1% high and 3% (34 cases); dielectric constant κ 3% low and 37% (76 cases); Tauc gap 13% low and 23% (31 cases, and 1 with no value). Over amorphous materials of all sorts, they were 1% high and 2% for 50 bond lengths, and 1% high and 13% for 53 coordination numbers. No formation energy or thermal conductivity was compared.", "properties": {"density": {"bar": "met", "least_change_taken_as_resolved": "12%"}, "Young's modulus": {"bar": "missed, with an error in a change of 21% (23% among films), against a bar of 11% and 64% for predicting no change", "least_change_taken_as_resolved": "26%"}, "refractive index": {"bar": "missed, with an error in a change of 4.1% among films, against a bar of 3.5% and 19% for predicting no change", "least_change_taken_as_resolved": "7%"}, "dielectric constant κ": {"bar": "missed, with an error in a change of 37% (45% among films), against a bar of 15% and 90% for predicting no change", "least_change_taken_as_resolved": "57%"}, "Tauc gap": {"bar": "missed, with an error in a change of 23%, against a bar of 9% and 39% for predicting no change", "least_change_taken_as_resolved": "26%"}, "mean bond length": {"bar": "missed, with an error in a change of 2.7% among films, against a bar of 2% and 22% for predicting no change", "least_change_taken_as_resolved": "4%"}, "mean coordination number": {"bar": "missed, with an error in a change of 13% (15% among films), against a bar of 10% and 69% for predicting no change", "least_change_taken_as_resolved": "17%"}}}, "atoms_in_the_cell": {"Hf": 19, "O": 63, "Ti": 8, "Y": 6}, "density_g_per_cm3": 7.694, "youngs_modulus_gpa": 146.566, "mean_coordination": 6.485, "mean_bond_length_angstrom": 2.118, "formation_energy_ev_per_atom": -3.685, "static_dielectric_constant": 22.117, "refractive_index": 2.172, "tauc_gap_ev": 4.285, "bulk_modulus_gpa": 123.939, "shear_modulus_gpa": 56.246, "electronic_dielectric_constant": 4.547, "hse06_gap_between_levels_at_gamma_ev": 4.298, "failures": [], "structure_from_the_learned_potential": {"cubic_cell_side_angstrom": 10.497, "positions_angstrom": {"Hf": [[8.901, 5.114, 10.302], [6.892, 3.471, 1.837], [4.904, 8.32, 0.527], [0.557, 9.848, 8.88], [9.964, 9.992, 3.041], [3.818, 5.715, 2.724], [0.406, 4.39, 2.382], [1.701, 4.751, 9.653], [7.352, 7.239, 2.557], [8.649, 1.539, 5.49], [10.006, 2.649, 8.218], [4.587, 2.2, 4.455], [8.264, 5.224, 4.822], [4.035, 8.603, 4.198], [8.343, 8.478, 5.793], [0.631, 7.145, 4.384], [6.801, 0.1, 2.62], [3.268, 2.131, 8.306], [5.125, 5.174, 10.206]], "O": [[2.121, 6.457, 8.819], [9.395, 8.875, 7.727], [6.777, 8.877, 1.225], [1.575, 8.642, 7.522], [5.955, 4.464, 8.498], [4.059, 4.079, 4.076], [3.333, 1.789, 2.408], [6.802, 4.928, 6.324], [9.438, 10.467, 1.151], [10.174, 8.98, 5.017], [0.127, 8.163, 2.57], [4.932, 0.016, 0.715], [9.448, 6.623, 5.886], [6.983, 4.791, 0.328], [5.444, 2.704, 0.211], [1.448, 0.071, 2.408], [10.43, 1.189, 9.592], [4.091, 6.644, 4.515], [3.583, 3.965, 9.511], [10.415, 8.147, 9.842], [7.442, 1.459, 0.966], [6.94, 10.155, 9.232], [4.87, 4.392, 1.647], [5.939, 7.002, 9.757], [8.963, 3.746, 1.691], [6.303, 2.118, 5.597], [8.48, 6.814, 0.949], [8.023, 2.561, 7.422], [4.147, 3.061, 6.63], [2.831, 1.212, 4.843], [7.135, 5.064, 3.132], [8.909, 3.038, 9.863], [5.326, 7.193, 2.369], [2.204, 0.562, 7.866], [8.065, 9.047, 3.36], [10.296, 4.794, 8.679], [2.124, 8.694, 4.446], [10.154, 1.108, 6.885], [9.018, 3.431, 5.107], [1.581, 6.28, 5.977], [5.354, 1.527, 8.352], [1.544, 3.229, 8.188], [3.414, 8.875, 1.955], [0.166, 0.991, 4.396], [4.49, 6.417, 7.418], [2.273, 4.109, 1.196], [3.631, 6.519, 0.607], [1.838, 6.143, 2.888], [5.29, 10.182, 3.886], [7.558, 10.309, 6.011], [6.82, 7.973, 7.222], [1.379, 3.525, 3.922], [4.223, 8.809, 8.999], [4.075, 8.968, 6.281], [8.355, 0.987, 3.528], [0.42, 2.311, 1.83], [5.943, 2.07, 2.968], [9.846, 5.702, 3.54], [2.963, 1.568, 10.341], [1.917, 9.621, 10.421], [0.338, 5.513, 0.575], [7.304, 7.125, 4.635], [8.196, 6.255, 8.677]], "Ti": [[6.495, 6.208, 7.708], [1.567, 1.809, 3.468], [3.651, 2.881, 0.949], [3.358, 7.905, 7.759], [9.49, 1.766, 0.745], [2.809, 0.06, 1.223], [6.08, 1.009, 10.157], [6.312, 3.137, 7.18]], "Y": [[0.095, 6.867, 7.732], [1.456, 10.305, 5.886], [1.39, 7.616, 0.947], [5.835, 10.002, 7.315], [8.12, 8.306, 9.739], [3.383, 5.101, 5.958]]}}, "structure_relaxed_by_dft": {"cubic_cell_side_angstrom": 10.468, "positions_angstrom": {"Hf": [[8.879, 5.11, 10.267], [6.879, 3.467, 1.826], [4.891, 8.294, 0.521], [0.537, 9.832, 8.843], [9.928, 9.968, 3.037], [3.805, 5.685, 2.719], [0.408, 4.381, 2.373], [1.702, 4.743, 9.627], [7.334, 7.221, 2.556], [8.635, 1.53, 5.474], [9.978, 2.645, 8.184], [4.584, 2.168, 4.436], [8.251, 5.212, 4.811], [4.023, 8.579, 4.167], [8.319, 8.465, 5.782], [0.62, 7.128, 4.372], [6.77, 0.108, 2.596], [3.259, 2.124, 8.287], [5.115, 5.163, 10.163]], "O": [[2.137, 6.44, 8.79], [9.357, 8.852, 7.707], [6.762, 8.849, 1.228], [1.556, 8.617, 7.502], [5.938, 4.443, 8.465], [4.053, 4.053, 4.057], [3.32, 1.778, 2.409], [6.781, 4.91, 6.301], [9.413, 10.427, 1.135], [10.145, 8.967, 5.001], [0.098, 8.131, 2.563], [4.932, 0.013, 0.732], [9.426, 6.61, 5.859], [6.966, 4.772, 0.311], [5.438, 2.696, 0.203], [1.434, 0.069, 2.421], [10.421, 1.207, 9.572], [4.07, 6.62, 4.504], [3.574, 3.94, 9.489], [10.386, 8.111, 9.809], [7.431, 1.452, 0.945], [6.908, 10.116, 9.201], [4.871, 4.382, 1.626], [5.932, 6.991, 9.733], [8.946, 3.725, 1.689], [6.317, 2.116, 5.551], [8.449, 6.786, 0.944], [7.991, 2.527, 7.421], [4.154, 3.032, 6.6], [2.813, 1.207, 4.835], [7.117, 5.047, 3.124], [8.887, 3.042, 9.834], [5.306, 7.179, 2.371], [2.194, 0.556, 7.856], [8.025, 9.037, 3.362], [10.275, 4.788, 8.658], [2.114, 8.66, 4.428], [10.135, 1.069, 6.893], [9.029, 3.438, 5.18], [1.582, 6.272, 5.97], [5.334, 1.515, 8.329], [1.551, 3.23, 8.147], [3.395, 8.855, 1.963], [0.148, 1.001, 4.399], [4.481, 6.394, 7.405], [2.283, 4.107, 1.204], [3.617, 6.503, 0.614], [1.821, 6.122, 2.882], [5.267, 10.184, 3.893], [7.54, 10.293, 6.002], [6.792, 7.955, 7.194], [1.366, 3.523, 3.928], [4.199, 8.781, 8.981], [4.056, 8.94, 6.256], [8.33, 1.009, 3.503], [0.438, 2.304, 1.811], [5.917, 2.066, 2.932], [9.805, 5.686, 3.514], [2.974, 1.552, 10.316], [1.898, 9.604, 10.396], [0.342, 5.499, 0.577], [7.277, 7.102, 4.63], [8.179, 6.24, 8.641]], "Ti": [[6.482, 6.197, 7.68], [1.555, 1.804, 3.478], [3.658, 2.871, 0.959], [3.336, 7.875, 7.734], [9.472, 1.767, 0.736], [2.789, 0.063, 1.224], [6.065, 1.007, 10.118], [6.294, 3.13, 7.141]], "Y": [[0.09, 6.849, 7.714], [1.454, 10.267, 5.875], [1.384, 7.596, 0.952], [5.801, 9.982, 7.279], [8.1, 8.29, 9.729], [3.367, 5.07, 5.942]]}}, "run_times": ["melt and quench on the learned potential PET-MAD-S 1.6 (with VASP's single points, to correct its pressure), 6 runs (96 to 104 atoms): 6,778 to 9,038 s each on 4 vCPUs (AMD EPYC).", "r²SCAN+rVV10 relaxation in VASP, 6 runs (96 to 104 atoms): 339 to 1,232 s each on 16 vCPUs (AMD EPYC, Intel Xeon).", "r²SCAN response to a field in VASP, 4 runs (96 to 104 atoms): 1,534 to 3,115 s each on 16 vCPUs (AMD EPYC).", "r²SCAN+rVV10 force constants in VASP, 4 runs (96 to 104 atoms): 428 to 1,932 s each on 16 vCPUs (AMD EPYC).", "r²SCAN+rVV10 elastic constants in VASP, 6 runs (96 to 104 atoms): 1,104 to 7,277 s each on 16 vCPUs (AMD EPYC).", "HSE06 levels in VASP, 4 runs (96 to 104 atoms): 208 to 398 s each on 16 vCPUs (AMD EPYC, Intel Xeon).", "r²SCAN optical spectrum in VASP, 4 runs (96 to 104 atoms): 723 to 995 s each on 16 vCPUs (AMD EPYC, Intel Xeon)."]}